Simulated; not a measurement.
{"formula": "Ho", "space_group": "P6_3/mmc", "property": "the thermal expansion, the Grüneisen parameter, and the volume and bulk modulus when warm", "method": {"name": "quasi-harmonic phonons, starting from the crystal as relaxed in r²SCAN", "program": "The DFT code; the learned potential PET-OMat", "settings": {"functional": "PBEsol", "axes": false}, "run_in": "PBEsol", "by_quantity": ["bulk modulus: PBEsol, Reuss's bound at 300 K, on the crystal relaxed again in that", "Grüneisen parameter: PBEsol, quasi-harmonic to first order, at 300 K, on the crystal relaxed again in that", "heat capacity: PBEsol, quasi-harmonic to first order, at constant pressure, with the electrons' part, if any, at 300 K, on the crystal relaxed again in that", "linear thermal expansion: PBEsol, quasi-harmonic to first order, at 300 K, on the crystal relaxed again in that; a mean over directions", "mean linear thermal expansion: PBEsol, quasi-harmonic to first order, on the crystal relaxed again in that; a mean over directions"], "in_general": "Phonons at a few wavevectors are calculated with the crystal pulled and pushed, after relaxing it in the chosen functional. Grüneisen's relation gives the expansion, at the volume of 0 K. Further anharmonicity and magnetic disorder are left out. For 50 simple crystals at 300 K, PBEsol and r²SCAN were typically 5–10% off measurement, and one time in ten a quarter off (Adachi, 2009; Corruccini and Gniewek, 1961; others). The DFT code gives the forces and stresses. Our own scripts take the compliance and the phonons by finite differences, and sum over the modes. Learned potentials, on structures that they relaxed, usually guide the choice of wavevectors and swelling.", "caveats": ["Learned potentials only chose its wavevectors and screened its stability.", "This first-order formula was chosen here over the full quasi-harmonic one because it matched measured expansions better, and this crystal may have been among those compared.", "Our PAW files hold the 4f electrons of Ho in the core, as those of a trivalent ion, so its 4f moments and levels are left out unless a method treats that shell by name."]}, "structure": {"cell": {"a": 3.575, "c": 5.717}, "sites": [["Ho", "2c", "1/3", "2/3", 0.25]], "relaxed_in": "r²SCAN", "starting_structure": "a measured one from the Crystallography Open Database"}, "values": {"mean_linear_thermal_expansion_at_300_K_by_PBEsol_in_10⁻⁶/K": 6.8, "mean_linear_thermal_expansion_from_300_to_1000_K_by_PBEsol_in_10⁻⁶/K": 7.3, "mean_Grüneisen_parameter_at_300_K_by_PBEsol": 0.62, "thermal_pressure_coefficient_at_300_K_by_PBEsol_in_MPa/K": 0.9, "Reuss_bulk_modulus_at_300_K_by_PBEsol_in_GPa": "43.4 (and 44.0 at 0 K without vibrations)", "heat_capacity_at_constant_pressure_at_300_K_by_PBEsol_in_J/(K·mol_of_atoms)": 25.9, "volume_at_300_K_with_vibrations_by_PBEsol_in_Å³_per_atom": "29.8 (and 29.62 without them)", "mean_linear_thermal_expansion_at_300_K_in_the_full_quasi-harmonic_approximation_by_PBEsol_in_10⁻⁶/K": 6.9, "share_of_the_positive_part_of_the_expansion_at_300_K_that_modes_with_a_negative_Grüneisen_parameter_cancel_by_PBEsol_in_%": 4}, "notes_on_the_results": {"notes": ["Thermal expansion, quasi-harmonic to first order, in the DFT code with PBEsol, after relaxing the crystal again in that method, to 29.62 Å³ per atom. There it has lost its moments, so these are the phonons of another electronic state. The phonons are frozen waves at 14 special wavevectors, in supercells of up to 12 atoms, with the crystal pulled and pushed by up to 0.8%. As a check, a set that samples the zone more coarsely (4 special wavevectors, in supercells of up to 8 atoms) gives a mean coefficient of 7.0 × 10⁻⁶/K and a mean Grüneisen parameter of 0.64. Both sets were chosen by the learned potential PET-OMat, which gives 8.8 × 10⁻⁶/K for the mean coefficient, on a structure that the potential relaxed and DFT didn't.", "At 300 K the mean linear coefficient is 6.8 × 10⁻⁶/K. The mean coefficient is 5.8 at 100 K, 6.6 at 200 K, 7.0 at 400 K, 7.1 at 500 K, 7.4 at 700 K, 7.7 at 1000 K and 8.1 at 1300 K, and averages 7.3 from 300 to 1000 K. The modes and the stiffness are kept as at 0 K, so a real crystal's coefficient usually rises further when hot.", "At 300 K the coefficient is the mean Grüneisen parameter, 0.62, times the heat capacity, 1.44 J/(K cm³), over three times the bulk modulus, 43.8 GPa by Reuss's bound, all at the volume that zero-point motion gives at 0 K. The first two multiply to the thermal pressure coefficient, by which the pressure rises at fixed volume: 0.90 MPa/K. The full quasi-harmonic approximation, which lets the crystal soften as it swells and here, as a simplification, takes each frequency as a straight line in the strain, gives 6.9 × 10⁻⁶/K, which is no surer.", "The lowest third of the modes, at 53 cm⁻¹ on average, have a Grüneisen parameter of 0.14, and add 0.5 × 10⁻⁶/K to the mean coefficient. For the middle third (79 cm⁻¹) those are 0.61 and 2.1, and for the highest (102 cm⁻¹) 1.11 and 3.8. In the coarser set of wavevectors the parameters differ from these by up to 0.06, and the frequencies by up to 1%. The electrons add 0.3 × 10⁻⁶/K to the mean coefficient. Modes with a negative Grüneisen parameter cancel 4% of what the rest adds. In the coarser set that share is 4%.", "Zero-point motion changes the static crystal's volume by +0.13%, and warming to 300 K by a further +0.49%, which makes 29.80 Å³ per atom. That takes the bulk modulus from the static crystal's 44.0 GPa to 43.4. The heat capacity at 300 K is 25.8 J/(K·mol of atoms) at constant volume, and 25.9 at constant pressure. Of each, 1.2 is the electrons'.", "The calculated modes' frequencies follow, in cm⁻¹ at the volume of 0 K, with each one's Grüneisen parameter under an even pressure in brackets. At q = (0, 0, 1/6), which stands for 1.9% of the zone: 2 × 17 (0.08), 31 (1.02), 2 × 63 (−0.05), 110 (1.16). At A, which stands for 0.9% of the zone: 4 × 47 (0.03), 2 × 84 (1.21). At q = (1/6, 0, 1/6), which stands for 11.1% of the zone: 34 (0.21), 35 (0.26), 57 (0.84), 69 (0.07), 76 (0.45), 110 (1.11). At q = (1/6, 0, 1/2), which stands for 5.6% of the zone: 2 × 56 (0.28), 2 × 59 (0.60), 2 × 89 (1.09). At q = (1/3, 0, 1/6), which stands for 11.1% of the zone: 52 (0.08), 53 (0.03), 87 (0.45), 88 (1.18), 91 (0.88), 108 (1.05). At q = (1/3, 0, 1/2), which stands for 5.6% of the zone: 2 × 66 (0.51), 2 × 69 (0.35), 2 × 102 (1.34). At q = (1/2, 0, 1/6), which stands for 5.6% of the zone: 58 (0.01), 62 (0.17), 87 (1.17), 97 (0.64), 100 (1.12), 106 (1.18). At L, which stands for 2.8% of the zone: 2 × 67 (0.22), 2 × 76 (0.33), 2 × 104 (1.64). At q = (1/6, 1/6, 1/6), which stands for 11.1% of the zone: 47 (−0.01), 52 (0.40), 73 (0.44), 85 (0.59), 89 (1.04), 109 (1.01). At q = (1/6, 1/6, 1/2), which stands for 5.6% of the zone: 2 × 58 (0.45), 2 × 75 (0.66), 2 × 99 (1.18). At q = (1/3, 1/6, 1/6), which stands for 22.2% of the zone: 57 (−0.15), 69 (0.46), 80 (0.50), 94 (0.75), 101 (1.32), 105 (1.02). At q = (1/3, 1/6, 1/2), which stands for 11.1% of the zone: 2 × 54 (−0.36), 2 × 88 (0.76), 2 × 105 (1.43). At q = (1/3, 1/3, 1/6), which stands for 3.7% of the zone: 2 × 66 (0.10), 2 × 92 (0.89), 97 (0.77), 102 (1.23). At H, which stands for 1.9% of the zone: 2 × 46 (−1.42), 2 × 98 (1.07), 2 × 103 (1.30). Here q is in the reciprocal axes of the conventional cell.", "In DFT the crystal is stable at the wavevectors that were calculated, near the volume that zero-point motion gives it, and hasn't been tested elsewhere. The electrons are smeared by 0.25 eV, which can hide an instability that comes from states near the Fermi level. The crystal is stable throughout the zone in the learned potential PET-OMat, on a structure that the potential relaxed and DFT didn't. Left out are defects, melting and other changes of phase, and any anharmonicity beyond the modes' shift with strain."]}, "run_times": {"this_calculation": ["PBEsol single point, 61 runs: from 2 s (2 atoms, 196 k-points, spin-polarised) to 33 s (12 atoms, 75 k-points) on 4 vCPUs, summing to 15 min.", "PBEsol relaxation, 4 runs (2 atoms): from 7 s (1,764 k-points, 7 steps) to 24 s (4,332 k-points, spin-polarised, 2 steps) on 4 vCPUs, summing to 65 s.", "The learned potential PET-OMat, relaxation, and quasi-harmonic phonons in supercells (2-atom unit cell): 19 s on 4 vCPUs (AMD EPYC).", "Together these used 67 vCPU-minutes."]}}